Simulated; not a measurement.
{"formula": "La2Ru3Ge", "space_group": "R-3m", "property": "optical response and colour of a metal", "method": {"name": "r²SCAN", "program": "dft", "known_error": "In our tests on 21 metals, its reflectance near 633 nm missed the measured one by 4 percentage points in the median, but by 19 to 28 in copper, TiN and AuAl₂, and in an earlier test by 38 in VN."}, "notes": ["The spectrum is that of independent particles, without local fields or spin–orbit coupling. The free electrons' damping isn't calculated, but taken as 0.1 eV. The transitions between bands are smeared by 0.1 eV, and their lifetimes, which would smooth peaks and dips, are left out.", "A reflectance is a flat surface's at normal incidence, and the colour is that of its mirror reflection in daylight. They and ε are means over polarisations. The film is free-standing and has that mean ε, and the sunlight is AM1.5G. The sphere is far smaller than the wavelength, and a value for a range is a mean over photon energy. The dip is the lowest clear local minimum from 390 to 750 nm, and its place is only rough.", "r²SCAN misplaces the f levels of La, so the transitions from or to them are unreliable.", "The lowest plasmon is taken as the first energy at which ε₁ rises through zero with an ε₂ under 2, or under 5 if that zero is sharp. The strongest peak of energy loss can lie far higher. Over 8 eV ε₁ often grazes zero, so the plasmon can be many eV wide, and another zero could have counted. Its energy hasn't been tested against measurement."], "structure": {"cell": {"a": 5.7, "c": 12.062}, "sites": [["La", "6c", 0, 0, 0.3676], ["Ru", "9d", 0.5, 0, 0.5], ["Ge", "3a", 0, 0, 0]], "relaxed_in": "r²SCAN", "starting_structure": "a calculated one from the Alexandria database"}, "values": {"unscreened_plasma_energy_of_free_electrons_eV": 3.32, "least_unscreened_plasma_energy_over_polarisations_eV": 3.26, "polarisation_of_plasmon_and_onset": "none, as they are those of the mean ε", "lowest_plasmon_eV": 12.11, "interband_onset_eV": null, "reflectance_percent": {"450 nm": 51, "550 nm": 54, "633 nm": 59, "650 nm": 60}, "permittivity_at_633_nm": {"ε1": -4.6, "ε2": 22}, "dip_in_reflectance": {"wavelength_nm": 450, "reflectance_percent": 51}, "interband_ε2": {"0.5 eV": 74, "0.75 eV": 66, "1 eV": 58, "1.25 eV": 44, "1.5 eV": 39, "2 eV": 21, "3 eV": 19, "5 eV": 9.7}, "plasmonic_quality_−ε1/ε2_at_633_nm": 0.21, "colour_CIELAB": {"L*": 79, "a*": 2, "b*": 3, "C*": 4}, "sunlight_absorbed_by_an_opaque_piece_percent": 38, "daylight_through_a_10_nm_film_percent": 21, "width_of_hyperbolic_range_eV": 0.0, "absorption_of_a_small_sphere_in_water_um2_per_um3": {"400 to 700 nm": 13, "700 to 1350 nm": 3.6}, "mean_interband_ε2_from_800_to_2500_nm": 55}, "ground_state": {"method": "r²SCAN", "program": "dft", "energy_above_hull_meV_per_atom": 73, "magnetic_order": "none"}, "notes_on_the_results": {"notes": ["The mean ε₁ first rises through zero at 0.51 eV, but with an ε₂ of 81 that is too damped to count as a plasmon. The lowest zero that is sharp, or has little loss, is the plasmon at 12.11 eV.", "The mean ε₂ of the transitions between bands is already over 1 at 0.3 eV, the lowest energy that is looked at, so no onset is given. A clear window, in which it stays under 1 just above the plasmon, is looked for only where the plasmon lies under 5 eV.", "At 633 nm, depending on the polarisation, it reflects 58% across c and 63% along c, a contrast of 5 points.", "The absorption of a small sphere of it in water has no strong, clear peak between 0.5 and 5 eV, but rises to 56 μm² per μm³ by 5 eV. The sphere's plasmon needs ε₁ near −3.5 and a small ε₂.", "From 2.62 eV to 2.99 eV, ε₁ is negative for one polarisation and positive for another, and that is the widest of several such stretches. But to count as hyperbolic it has to be larger in size than ε₂ in both, and no such range is 0.05 eV wide. Within that stretch it comes nearest at 2.71 eV, where ε is 0.90 + 16i across c and −1.4 + 22i along c."]}, "run_times": {"this_property": ["r²SCAN single point with independent-particle optics (6 atoms, 676 k-points, 338-point k-mesh for the optics, 118 bands, k·p interpolation between the k-points): 73 s on 4 vCPUs (AMD EPYC)."]}}